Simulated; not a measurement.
{"material": "amorphous Si₄₅Ba₃₀B₁₈La₇ oxide", "family": "silicate glasses and oxynitrides", "design": {"base": "Si", "second": "La", "second_percent": 7, "third": "Ba", "third_percent": 30, "fourth": "B", "fourth_percent": 18, "nitrogen": 0}, "nominal_atomic_percent": {"B": 6.99, "Ba": 11.65, "La": 2.72, "O": 61.17, "Si": 17.48}, "method": "One cell of this glass, which learned potentials quenched from the melt and DFT then relaxed. One cell's values scatter about the glass's. Springs kept the hot anions from pairing. So fast a quench leaves more disorder than a real glass has, and the composition may really crystallise or unmix. VASP then calculated the cells in r²SCAN+rVV10 at one k-point, without spin. A learned potential proposes how the ions follow a strain or a field, and directions in which it slides are pinned. That can leave one cell's modulus a fifth too high. The moduli are Voigt's averages, an upper bound. Neighbours are counted within 1.32 times the cation's usual distance to its three nearest anions, and their means are over the cations. The mean bond length averages each kind of bond's median. The formation energy is from the elements' crystals and molecules, with no correction. The electrons' responses are plain r²SCAN's. The spectrum is of independent electrons on a finer mesh, with the empty bands raised by HSE06's shift. Tauc's line is fitted where α is 30,000 to 200,000 per cm, and no gap is given where it ends well below the cells' lowest transitions. The index is at 633 nm, from ε∞ in a finite field, with that spectrum's dispersion.", "check_against_measurements": {"summary": "Against measurements on dense films and bulk glasses of oxides and oxynitrides, this method's mean error, and its root-mean-square error in a change, were: density 1% low and 5% (45 cases); Young's modulus 18% low and 21% (29 cases); index 1% high and 3% (34 cases); dielectric constant κ 3% low and 37% (76 cases); Tauc gap 13% low and 23% (31 cases, and 1 with no value). Over amorphous materials of all sorts, they were 1% high and 2% for 50 bond lengths, and 1% high and 13% for 53 coordination numbers. No formation energy or thermal conductivity was compared.", "properties": {"density": {"bar": "met", "least_change_taken_as_resolved": "12%"}, "Young's modulus": {"bar": "missed, with an error in a change of 21% (23% among films), against a bar of 11% and 64% for predicting no change", "least_change_taken_as_resolved": "26%"}, "refractive index": {"bar": "missed, with an error in a change of 4.1% among films, against a bar of 3.5% and 19% for predicting no change", "least_change_taken_as_resolved": "7%"}, "dielectric constant κ": {"bar": "missed, with an error in a change of 37% (45% among films), against a bar of 15% and 90% for predicting no change", "least_change_taken_as_resolved": "57%"}, "Tauc gap": {"bar": "missed, with an error in a change of 23%, against a bar of 9% and 39% for predicting no change", "least_change_taken_as_resolved": "26%"}, "mean bond length": {"bar": "missed, with an error in a change of 2.7% among films, against a bar of 2% and 22% for predicting no change", "least_change_taken_as_resolved": "4%"}, "mean coordination number": {"bar": "missed, with an error in a change of 13% (15% among films), against a bar of 10% and 69% for predicting no change", "least_change_taken_as_resolved": "17%"}}}, "atoms_in_the_cell": {"B": 7, "Ba": 12, "La": 3, "O": 63, "Si": 18}, "density_g_per_cm3": 3.969, "youngs_modulus_gpa": 52.503, "mean_coordination": 5.25, "mean_bond_length_angstrom": 2.234, "formation_energy_ev_per_atom": -3.126, "bulk_modulus_gpa": 47.626, "shear_modulus_gpa": 19.944, "failures": [], "structure_from_the_learned_potential": {"cubic_cell_side_angstrom": 11.557, "positions_angstrom": {"B": [[0.514, 6.315, 4.734], [2.809, 2.946, 5.624], [6.175, 6.37, 1.883], [7.773, 1.686, 5.194], [4.001, 0.212, 0.44], [7.237, 5.988, 4.054], [10.714, 4.481, 8.164]], "Ba": [[7.926, 9.986, 6.534], [5.625, 4.996, 6.875], [7.128, 10.972, 3.076], [0.007, 1.282, 6.218], [4.358, 0.3, 6.672], [2.034, 2.474, 9.271], [5.519, 3.006, 2.82], [9.453, 3.648, 3.183], [10.458, 8.55, 9.919], [4.503, 5.544, 10.879], [3.316, 5.687, 3.603], [8.892, 5.099, 10.613]], "La": [[1.353, 6.236, 7.929], [10.603, 0.664, 0.793], [6.755, 11.175, 10.895]], "O": [[7.933, 0.912, 0.979], [6.837, 8.636, 10.249], [5.23, 5.458, 1.945], [8.737, 2.505, 5.938], [5.663, 0.809, 9.054], [9.941, 6.643, 2.669], [9.549, 2.721, 0.132], [6.899, 6.133, 9.219], [5.959, 8.157, 7.822], [0.431, 7.945, 1.528], [7.301, 9.563, 0.986], [2.666, 2.292, 6.794], [0.066, 1.91, 2.833], [10.691, 5.725, 8.737], [0.34, 9.825, 4.156], [9.351, 1.129, 8.065], [1.668, 11.046, 6.86], [1.643, 2.873, 4.741], [0.996, 8.585, 8.155], [11.323, 1.264, 9.948], [4.145, 3.265, 0.427], [2.829, 0.976, 0.29], [0.036, 10.18, 0.187], [11.096, 10.747, 8.362], [1.638, 5.136, 10.165], [3.93, 3.549, 5.184], [1.494, 6.08, 5.582], [10.858, 6.848, 5.12], [6.315, 7.072, 0.686], [4.891, 3.43, 9.097], [6.648, 4.868, 4.428], [0.271, 3.912, 7.661], [2.091, 10.653, 9.378], [2.762, 2.403, 2.503], [5.529, 9.939, 5.048], [1.914, 10.099, 2.09], [0.692, 5.99, 3.359], [1.44, 3.236, 0.368], [9.47, 3.796, 8.166], [3.002, 9.48, 4.38], [9.917, 10.881, 2.606], [8.337, 6.474, 4.808], [7.059, 2.403, 10.575], [7.521, 3.641, 1.353], [11.413, 5.419, 0.809], [9.838, 11.14, 5.255], [3.976, 8.77, 9.43], [3.772, 6.586, 8.04], [4.096, 10.653, 11.142], [7.135, 2.786, 8.014], [7.057, 6.718, 2.891], [6.965, 0.823, 5.829], [8.838, 7.483, 11.552], [4.619, 7.353, 4.959], [9.386, 8.849, 4.197], [1.956, 0.376, 3.991], [5.077, 0.482, 1.171], [2.212, 8.808, 11.355], [7.782, 1.899, 3.855], [3.794, 9.065, 6.811], [2.418, 5.667, 1.106], [8.503, 8.208, 8.284], [9.206, 11.158, 10.209]], "Si": [[7.982, 2.434, 0.412], [10.315, 10.26, 4.015], [10.256, 0.338, 9.23], [1.121, 9.294, 0.923], [7.133, 7.679, 8.901], [6.066, 2.37, 9.228], [9.599, 7.25, 4.165], [1.127, 10.196, 8.076], [4.32, 8.881, 5.212], [11.454, 6.526, 2.021], [7.425, 8.176, 0.204], [4.326, 8.089, 7.993], [3.04, 9.732, 10.311], [1.817, 10.318, 3.702], [1.378, 4.92, 0.187], [8.662, 2.528, 7.573], [1.537, 1.886, 3.442], [2.847, 2.529, 0.877]]}}, "structure_relaxed_by_dft": {"cubic_cell_side_angstrom": 11.52, "positions_angstrom": {"B": [[0.508, 6.296, 4.72], [2.822, 2.935, 5.621], [6.141, 6.339, 1.865], [7.75, 1.692, 5.16], [3.967, 0.202, 0.472], [7.2, 5.964, 4.038], [10.682, 4.465, 8.141]], "Ba": [[7.938, 9.998, 6.553], [5.63, 4.983, 6.837], [7.112, 10.916, 3.088], [0.027, 1.314, 6.235], [4.338, 0.273, 6.667], [2.054, 2.468, 9.257], [5.508, 2.961, 2.799], [9.404, 3.659, 3.175], [10.429, 8.5, 9.887], [4.485, 5.532, 10.826], [3.299, 5.648, 3.583], [8.863, 5.075, 10.578]], "La": [[1.355, 6.215, 7.897], [10.585, 0.675, 0.794], [6.723, 11.15, 10.883]], "O": [[7.892, 0.922, 0.99], [6.841, 8.62, 10.207], [5.205, 5.415, 1.918], [8.718, 2.515, 5.899], [5.635, 0.796, 9.03], [9.883, 6.64, 2.672], [9.525, 2.72, 0.146], [6.869, 6.106, 9.204], [5.948, 8.126, 7.789], [0.398, 7.935, 1.506], [7.279, 9.533, 0.995], [2.671, 2.284, 6.794], [0.072, 1.907, 2.831], [10.665, 5.709, 8.719], [0.353, 9.785, 4.161], [9.296, 1.111, 8.022], [1.663, 10.999, 6.806], [1.649, 2.873, 4.743], [1.004, 8.552, 8.132], [11.276, 1.269, 9.888], [4.109, 3.233, 0.364], [2.78, 0.952, 0.333], [0.044, 10.169, 0.153], [11.053, 10.702, 8.317], [1.631, 5.112, 10.129], [3.947, 3.527, 5.172], [1.498, 6.049, 5.56], [10.817, 6.828, 5.117], [6.282, 7.052, 0.671], [4.857, 3.422, 9.053], [6.649, 4.816, 4.391], [0.277, 3.894, 7.631], [2.093, 10.631, 9.331], [2.758, 2.436, 2.502], [5.538, 9.901, 5.054], [1.908, 10.063, 2.081], [0.678, 5.982, 3.341], [1.402, 3.221, 0.38], [9.44, 3.776, 8.144], [3.022, 9.433, 4.348], [9.908, 10.841, 2.59], [8.282, 6.473, 4.808], [7.031, 2.405, 10.536], [7.492, 3.663, 1.339], [11.352, 5.404, 0.8], [9.825, 11.152, 5.241], [3.982, 8.745, 9.399], [3.763, 6.547, 8.021], [4.08, 10.627, 11.113], [7.099, 2.775, 7.976], [7.007, 6.707, 2.883], [6.934, 0.844, 5.806], [8.822, 7.45, 0.013], [4.637, 7.299, 4.95], [9.352, 8.847, 4.217], [1.985, 0.38, 3.975], [5.039, 0.475, 1.215], [2.206, 8.769, 11.31], [7.763, 1.888, 3.819], [3.775, 9.017, 6.781], [2.398, 5.646, 1.11], [8.501, 8.152, 8.239], [9.15, 11.107, 10.16]], "Si": [[7.953, 2.438, 0.414], [10.297, 10.244, 4.014], [10.206, 0.327, 9.187], [1.11, 9.272, 0.908], [7.123, 7.649, 8.865], [6.036, 2.363, 9.193], [9.551, 7.245, 4.175], [1.122, 10.162, 8.034], [4.333, 8.834, 5.192], [11.389, 6.517, 2.011], [7.407, 8.149, 0.206], [4.318, 8.053, 7.965], [3.034, 9.703, 10.272], [1.829, 10.28, 3.698], [1.354, 4.903, 0.188], [8.626, 2.521, 7.534], [1.544, 1.889, 3.443], [2.817, 2.521, 0.873]]}}, "run_times": ["melt and quench on the learned potential PET-MAD-S 1.6, 6 runs (98 to 103 atoms): 8,142 to 10,499 s each on 4 vCPUs (AMD EPYC).", "r²SCAN+rVV10 relaxation in VASP, 6 runs (98 to 103 atoms): 346 to 5,572 s each on 16 vCPUs (AMD EPYC, Intel Xeon).", "r²SCAN response to a field in VASP, 4 runs (98 to 103 atoms): 1,150 to 2,269 s each on 16 vCPUs (AMD EPYC, Intel Xeon).", "r²SCAN+rVV10 force constants in VASP, 4 runs (98 to 103 atoms): 722 to 956 s each on 16 vCPUs (AMD EPYC, Intel Xeon).", "r²SCAN+rVV10 elastic constants in VASP, 6 runs (98 to 103 atoms): 865 to 1,674 s each on 16 vCPUs (AMD EPYC, Intel Xeon).", "HSE06 levels in VASP, 4 runs (98 to 103 atoms): 173 to 363 s each on 16 vCPUs (AMD EPYC, Intel Xeon).", "r²SCAN optical spectrum in VASP, 4 runs (98 to 103 atoms): 595 to 787 s each on 16 vCPUs (AMD EPYC, Intel Xeon)."]}